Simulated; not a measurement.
{"material": "amorphous Si₇₇Y₂₃ oxide", "nominal_atomic_percent": {"O": 65.34, "Si": 26.69, "Y": 7.97}, "how_its_cells_were_made": "The learned potential PET-MAD-S 1.6 cooled 6 melts of about 100 atoms (starting temperature 4000 to 4400 K) at 88 to 96 K/ps, with its pressure corrected to DFT's, to 45% of their starting temperature, and then to 300 K in a few ps. VASP, in r²SCAN+rVV10 without spin, then relaxed each glass's atoms and volume at 0 K. Springs kept the hot anions from pairing. So fast a quench leaves more disorder than a real glass has, and the composition may really crystallise or unmix.", "cell": "Number 4 of 6. One cell's values scatter about the glass's.", "atoms_in_the_cell": {"O": 66, "Si": 27, "Y": 8}, "structure": {"method": "A learned potential's quench, last relaxed in r²SCAN+rVV10 by our DFT code.", "cubic_cell_side_angstrom": 11.244, "positions_angstrom": {"O": [[9.14, 0.55, 9.07], [3.12, 1.74, 9.15], [8.43, 3.14, 9.76], [2.46, 2.64, 0.17], [8.48, 8.94, 7.73], [5.33, 10.61, 3.19], [10.62, 4.83, 8.03], [2.04, 0.13, 5.0], [8.61, 5.19, 0.13], [4.19, 7.39, 6.35], [5.49, 1.27, 1.34], [6.49, 7.26, 7.33], [1.6, 3.83, 9.09], [2.52, 10.59, 10.01], [6.6, 1.35, 8.97], [4.44, 6.15, 2.24], [2.66, 5.36, 0.07], [3.6, 1.35, 3.18], [11.14, 9.08, 10.8], [10.2, 7.23, 6.76], [4.11, 0.59, 6.62], [1.66, 0.28, 7.62], [3.72, 8.74, 4.13], [6.16, 8.11, 3.25], [8.99, 8.8, 5.02], [4.24, 3.94, 9.65], [5.03, 9.21, 8.17], [6.88, 8.34, 9.72], [8.72, 8.0, 0.49], [10.33, 3.1, 2.87], [10.59, 10.01, 6.81], [0.56, 1.22, 9.73], [6.4, 3.79, 7.33], [0.73, 6.17, 9.78], [6.44, 5.61, 3.98], [7.48, 3.31, 5.0], [9.61, 0.63, 3.29], [1.65, 7.5, 5.25], [2.37, 2.73, 4.98], [2.21, 8.75, 0.69], [0.2, 5.37, 4.76], [3.46, 10.91, 1.25], [6.54, 5.27, 9.71], [2.83, 5.26, 4.98], [4.63, 9.3, 10.85], [8.62, 5.01, 6.51], [1.59, 5.76, 7.2], [0.93, 1.48, 3.07], [10.75, 1.79, 5.37], [4.87, 3.58, 4.73], [0.25, 4.42, 0.67], [0.56, 6.84, 1.08], [8.3, 10.39, 1.56], [10.17, 0.59, 0.65], [11.12, 9.02, 2.23], [9.07, 6.47, 2.47], [8.57, 2.33, 7.3], [8.66, 6.5, 8.68], [8.06, 1.82, 1.43], [5.82, 9.33, 5.56], [3.75, 3.84, 7.01], [4.56, 6.99, 9.62], [6.34, 3.36, 2.68], [6.72, 6.41, 1.35], [6.45, 3.53, 0.21], [2.8, 9.48, 6.53]], "Si": [[9.62, 8.79, 6.49], [3.17, 9.87, 0.07], [0.88, 5.16, 8.52], [9.01, 0.57, 1.78], [1.11, 5.67, 0.05], [5.26, 9.23, 4.01], [10.65, 1.81, 3.79], [1.45, 5.92, 5.56], [3.01, 8.26, 5.51], [2.73, 11.09, 6.43], [5.4, 8.41, 6.82], [8.34, 6.55, 1.01], [1.93, 0.61, 9.23], [3.45, 3.85, 5.43], [2.25, 1.42, 4.05], [7.67, 7.73, 8.43], [7.56, 4.31, 10.48], [6.59, 2.44, 1.41], [6.29, 3.99, 4.13], [8.12, 1.79, 8.86], [0.59, 8.5, 0.89], [2.83, 3.21, 9.97], [9.57, 5.91, 7.45], [5.22, 8.45, 9.63], [5.86, 6.55, 2.77], [7.81, 3.61, 6.56], [4.48, 0.4, 2.24]], "Y": [[4.94, 2.07, 7.89], [10.79, 5.19, 2.74], [10.62, 0.8, 7.31], [4.76, 5.49, 0.15], [5.03, 5.38, 8.06], [9.14, 8.77, 2.9], [9.29, 10.0, 10.71], [0.42, 2.22, 0.62]]}}, "density": {"method": "The volume that VASP's r²SCAN+rVV10 gave after the learned potential's quench.", "known_error": "It was 4% from the measured density (root mean square) in 45 oxide glasses and dense films.", "g_per_cm3": 2.95}, "thermal_conductivity": {"method": "Calculated by the harmonic theory of Allen and Feldman, in r²SCAN+rVV10 without spin, by our plane-wave PAW DFT code. That relaxed the cell's atoms again at its volume, to 0.003 eV/Å, and found its force constants by perturbation theory, at 500 eV and Γ. They were interpolated to 4×4×4 wavevectors, with the long-ranged forces of the Born charges. A mode's diffusivity sums its couplings to the others by the heat flux, and we gave that sum's delta function a Gaussian's standard deviation of 1.4 meV, which is four spacings of the lower half of the modes. The modes have Bose–Einstein statistics, and the structure is frozen at every temperature. Anharmonicity, the long free paths of sound waves, any electrons' heat and a film's interfaces are left out.", "known_error": "It usually reads low, and it failed its check on films. For about 55 bulk oxide glasses at room temperature, it gave a median 0.8 of the measured value, and 0.65 to 1.1 for eight in ten. About a quarter of those were measured as diffusivities, which we multiplied by our own heat capacities. For 19 oxide and nitride films the median was 0.8 too, but that range was 0.5 to 1.6, and it predicted the changes between one laboratory's films no better than assuming none. In–Zn and In–Ga–Zn oxides read 0.45 to 0.75, and no oxide of Hf or Zr could be checked. Other temperatures are nearly unchecked, and the cold values can be much lower still, as Si₃N₄'s was at 100 K.", "cautions": ["Some of these results are doubtful; see the notes after them."], "at_300_k_w_per_m_k": 0.733, "along_x_y_and_z_at_300_k_w_per_m_k": [0.672, 0.736, 0.79], "by_temperature_w_per_m_k": {"100 K": 0.391, "150 K": 0.524, "200 K": 0.615, "250 K": 0.682, "300 K": 0.733, "400 K": 0.804, "500 K": 0.849, "600 K": 0.88}, "notes_on_the_results": {"cautions": ["In this cell, some interpolated modes away from Γ are imaginary, and are left out."]}}, "dielectric_response": {"method": "Perturbation theory in r²SCAN+rVV10 by our DFT code, on a shifted 2×2×2 mesh, with the ions' part from the harmonic modes at Γ. One soft mode can dominate that part in a cell.", "known_error": "These weren't themselves checked against measurements. In 356 oxide cells both constants were a median 2% above those of a method in VASP, whose static constant erred by about 25% against measured oxides. That one was 1.6 to 1.8 times too high for five of nine films with much La or Zr, and only 0.4 to 0.6 of the four highest measured constants, those of Nb₂O₅, SrTa₂O₆, LaLuO₃ and a bismuth borate.", "electronic_dielectric_constant": 2.54, "static_dielectric_constant": 6.23, "mean_born_charges_e": {"O": -1.74, "Si": 3.22, "Y": 3.51}}, "run_times": ["r²SCAN+rVV10 relaxation, perturbation theory with a field and Allen–Feldman sums in our DFT code (101 atoms): 395 s on 16 vCPUs (AMD EPYC)."]}